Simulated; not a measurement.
{"formula": "MgTa2Pt9", "space_group": "P4/mmm", "property": "relaxed structure and formation energy", "method": {"name": "r²SCAN", "program": "our DFT code", "known_error": "On alloys and other crystals with few anions or none in our tests, it missed measured formation enthalpies by 0.05 eV per atom and volumes by 1.5% on average. Its competing phases and elements may have used any of our builds. Put on one zero, their energies agreed within 0.13 meV per atom in nine of ten, but about one magnetic run in fifty ended in another state."}, "notes": ["A learned potential took the relaxation's first steps, and DFT finished it. No distortion of lower symmetry was looked for, except any that an order of spins or orbitals brings, so the crystal may be unstable against one.", "The values with spin–orbit coupling rest on a further run, with no atom moved. All the others leave it out. In our tests on six compounds, our DFT code and VASP differed by 0.01 eV per atom on average in the coupling's effect on the formation energy.", "The hull is built from a list of measured and predicted phases of these elements, in the same method. Most of those were relaxed by a learned potential and then loosely by DFT, which in a few left the potential's cell as it was.", "In our tests the cohesive energies of 22 transition metals missed by 0.4 eV per atom on average, and a compound carries its elements' errors in proportion.", "The states at the Fermi level are averaged over about 0.1 eV.", "A label such as Pt1 counts that element's sites, in the structure's order.", "The formation energy is relative to hcp Mg, bcc Ta and fcc Pt.", "Our list of phases has no other structure of this formula, so none was compared."], "values": {"formation_energy_eV_per_atom": -0.751, "energy_above_hull_meV_per_atom": 16, "cohesive_energy_eV_per_atom": 6.48, "band_gap_eV": 0.0, "states_at_fermi_level_per_eV_per_atom": 0.08, "unenhanced_sommerfeld_coefficient_mJ_per_K2_per_mol_of_atoms": 0.19, "density_g_per_cm3": 19.1, "volume_Å3_per_atom": 15.52, "magnetic_order": "none", "formation_energy_with_spin_orbit_eV_per_atom": -0.73, "band_gap_with_spin_orbit_eV": 0.0, "states_at_fermi_level_with_spin_orbit_per_eV_per_atom": 0.09, "dimensions_of_bonding": 3, "is_polar": false, "nearest_neighbours_Å": {"Ta–Pt": 2.69, "Pt–Pt": 2.78, "Mg–Pt": 2.8}, "neighbours": {"Mg": "12 Pt (4 at 2.80 and 8 at 2.84 Å) [cuboctahedron]", "Ta": "12 Pt (4 at 2.69, 4 at 2.81 and 4 at 2.86 Å) [cuboctahedron]", "Pt1": "4 Mg at 2.80 Å and 8 Pt at 2.84 Å [cuboctahedron]", "Pt2": "8 Pt (4 at 2.78 and 4 at 2.80 Å) and 4 Ta at 2.86 Å [cuboctahedron]", "Pt3": "8 Pt at 2.78 Å and 4 Ta at 2.81 Å [cuboctahedron]", "Pt4": "2 Ta at 2.69 Å, 8 Pt (2 at 2.78, 4 at 2.80 and 2 at 2.84 Å) and 2 Mg at 2.84 Å [cuboctahedron]"}, "shortest_distances_of_other_pairs_Å": {"Mg–Ta": 3.85, "Mg–Mg": 3.97, "Ta–Ta": 3.97}, "lowest_mixture_of_other_formulas": [{"formula": "MgTaPt6", "space_group": "P4/mmm", "share_of_atoms": 0.667, "formation_energy_eV_per_atom": -0.767, "structure_is_from": "Alexandria"}, {"formula": "TaPt3", "space_group": "P2_1/m", "share_of_atoms": 0.333, "formation_energy_eV_per_atom": -0.769, "structure_is_from": "the Materials Project"}], "energy_above_that_mixture_meV_per_atom": 16}, "structure": {"cell": {"a": 3.966, "c": 11.842}, "sites": [["Mg", "1a", 0, 0, 0], ["Ta", "2g", 0, 0, 0.3255], ["Pt", "1c", 0.5, 0.5, 0], ["Pt", "2e", 0, 0.5, 0.5], ["Pt", "2h", 0.5, 0.5, 0.336], ["Pt", "4i", 0, 0.5, 0.1715]], "relaxed_in": "r²SCAN", "before_relaxation": {"source": "a calculated one from the Alexandria database", "space_group": "P4/mmm", "cell": {"a": 3.995, "c": 11.93}, "sites": [["Mg", "1a", 0, 0, 0], ["Ta", "2g", 0, 0, 0.3256], ["Pt", "1c", 0.5, 0.5, 0], ["Pt", "2e", 0, 0.5, 0.5], ["Pt", "2h", 0.5, 0.5, 0.336], ["Pt", "4i", 0, 0.5, 0.1714]]}}, "notes_on_the_results": {"notes": ["The relaxed crystal is itself among the listed phases, one from Alexandria.", "No lower state came from starting with parallel spins.", "Its electrons could fill whole bands, but these overlap the next by at least 1.01 eV."]}, "run_times": {"relaxation_and_ground_state": ["The learned potential PET-MAD, first guess at the structure, which DFT may not use (12 atoms): 16 s on 4 vCPUs (AMD EPYC).", "Our DFT code, r²SCAN single point, 5 runs (12 atoms): from 8 s (243 k-points, light settings) to 17 s (243 k-points, spin-polarised, light settings) on 4 vCPUs (AMD EPYC), summing to 66 s.", "Our DFT code, r²SCAN relaxation (12 atoms, 196 k-points, 5 steps): 9 s on 16 vCPUs (AMD EPYC).", "Our DFT code, r²SCAN single point with band energies (12 atoms, 256 k-points, bands at 126 k-points): 10 s on 16 vCPUs (AMD EPYC).", "Our DFT code, r²SCAN single point with density of states (12 atoms, 150 k-points, 1,200-point k-mesh for the density of states): 14 s on 16 vCPUs (AMD EPYC).", "Our DFT code, r²SCAN+SOC single point with density of states (12 atoms, 150 k-points, 1,200-point k-mesh for the density of states): 28 s on 16 vCPUs (AMD EPYC).", "Together these used 22 vCPU-minutes."]}}